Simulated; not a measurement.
{"formula": "CaRu2Zn2C", "space_group": "P4/mmm", "property": "optical response and colour of a metal", "method": {"name": "r²SCAN", "program": "dft", "known_error": "In our tests on 21 metals, its reflectance near 633 nm missed the measured one by 4 percentage points in the median, but by 19 to 28 in copper, TiN and AuAl₂, and in an earlier test by 38 in VN."}, "notes": ["The spectrum is that of independent particles, without local fields or spin–orbit coupling. The free electrons' damping isn't calculated, but taken as 0.1 eV. The transitions between bands are smeared by 0.1 eV, and their lifetimes, which would smooth peaks and dips, are left out.", "A reflectance is a flat surface's at normal incidence, and the colour is that of its mirror reflection in daylight. They and ε are means over polarisations. The film is free-standing and has that mean ε, and the sunlight is AM1.5G. The sphere is far smaller than the wavelength, and a value for a range is a mean over photon energy.", "The lowest plasmon is taken as the first energy at which ε₁ rises through zero with an ε₂ under 2, or under 5 if that zero is sharp. The strongest peak of energy loss can lie far higher. Over 8 eV ε₁ often grazes zero, so the plasmon can be many eV wide, and another zero could have counted. Its energy hasn't been tested against measurement."], "values": {"unscreened_plasma_energy_of_free_electrons_eV": 3.39, "least_unscreened_plasma_energy_over_polarisations_eV": 3.22, "polarisation_of_plasmon_and_onset": "along c", "lowest_plasmon_eV": 12.64, "interband_onset_eV": null, "reflectance_percent": {"450 nm": 48, "550 nm": 45, "633 nm": 43, "650 nm": 41}, "permittivity_at_633_nm": {"ε1": 8.9, "ε2": 15}, "interband_ε2": {"0.5 eV": 65, "0.75 eV": 40, "1 eV": 26, "1.25 eV": 14, "1.5 eV": 7.5, "2 eV": 16, "3 eV": 12, "5 eV": 5.8}, "colour_CIELAB": {"L*": 73, "a*": 0, "b*": -2, "C*": 2}, "sunlight_absorbed_by_an_opaque_piece_percent": 49, "daylight_through_a_10_nm_film_percent": 28, "width_of_hyperbolic_range_eV": 0.0, "absorption_of_a_small_sphere_in_water_um2_per_um3": {"400 to 700 nm": 15, "700 to 1350 nm": 9.4}, "mean_interband_ε2_from_800_to_2500_nm": 29}, "structure": {"cell": {"a": 4.072, "c": 5.519}, "sites": [["Ca", "1a", 0, 0, 0], ["Ru", "2e", 0, 0.5, 0.5], ["Zn", "2h", 0.5, 0.5, 0.221], ["C", "1b", 0, 0, 0.5]], "relaxed_in": "r²SCAN", "starting_structure": "a calculated one from the Alexandria database"}, "ground_state": {"method": "r²SCAN", "program": "dft", "energy_above_hull_meV_per_atom": 0, "magnetic_order": "none"}, "notes_on_the_results": {"notes": ["The free electrons' plasma energy is 3.39 eV (3.2 across c and 3.7 along c). The plasmon is given for light polarised along c, where the crystal conducts best. That polarisation's ε₁ first rises through zero at 0.80 eV, but with an ε₂ of 27 that is too damped to count as a plasmon. The lowest zero that is sharp, or has little loss, is the plasmon at 12.64 eV.", "Up to 8 eV, the mean ε₂ of the transitions between bands has local peaks of 16 at 2.1 eV and 13 at 3.9 eV. For light polarised along c, the ε₂ of the transitions between bands is already over 1 at 0.3 eV, the lowest energy that is looked at, so no onset is given. A clear window, in which it stays under 1 just above the plasmon, is looked for only where the plasmon lies under 5 eV.", "At 633 nm, depending on the polarisation, it reflects 44% across c and 41% along c, a contrast of 3 points.", "Between 0.5 and 5 eV, a small sphere of it in water absorbs with its most prominent peak at 1.46 eV, where its cross-section for each volume is 20 μm² per μm³ and ε is −2.6 + 6.3i for the polarisation that absorbs most. By 5 eV that cross-section has risen further, to 74. The sphere's plasmon needs ε₁ near −3.5 and a small ε₂.", "From 3.05 eV to 4.06 eV, ε₁ is negative for one polarisation and positive for another, and that is the widest of several such stretches. But to count as hyperbolic it has to be larger in size than ε₂ in both, and no such range is 0.05 eV wide. Within that stretch it comes nearest at 3.64 eV, where ε is 7.2 + 11i across c and −3.3 + 9.3i along c."]}, "run_times": {"this_property": ["r²SCAN single point with independent-particle optics (6 atoms, 640 k-points, 320-point k-mesh for the optics, 80 bands, k·p interpolation between the k-points): 30 s on 4 vCPUs (AMD EPYC)."]}}